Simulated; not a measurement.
{"formula": "V9O22", "space_group": "P2_1", "property": "refractive index and optical absorption", "method": {"name": "r²SCAN+U by independent particles, moved to HSE06's gap, without excitons, local fields, phonons or spin–orbit coupling", "program": "dft", "known_error": "We have no test on magnets, and in our tests on 54 other crystals with direct gaps over 1.2 eV, it missed the refractive index measured below the gap by 3% on average."}, "notes": ["HSE06 can hold up moments and open a false gap in a compound that is really a metal, as many with one d electron or a mixed valence are.", "The onsets share the error of HSE06's gap. In our tests on seven magnetic oxides of Ti or V, HSE06's gap was 0.9 to 2.2 eV wider than the measured one.", "Coordinates of k are in the reciprocal axes of the conventional cell.", "The remaining notes are on the crystal's structure and ground state.", "r²SCAN+U can choose the wrong magnetic order, or give one to a crystal that really has none.", "A U can give moments to a compound with one d electron that really has none, as it does the metal SrVO₃, and VO₂, whose ions really pair."], "caution": "Some of these results are doubtful; see the notes after them.", "values": {"refractive_index_at_long_wavelengths": 2.37, "electronic_permittivity": 5.64, "refractive_index_at_589_nm": 2.38, "refractive_index_at_589_nm_by_polarisation": {"along b": 2.22, "at 20° from a": 2.42, "at 19° from c": 2.5}, "birefringence_at_long_wavelengths": 0.177, "birefringence_at_589_nm": 0.28, "abbe_number": null, "onset_of_direct_absorption_at_1_per_μm_eV": 1.96, "onset_above_band_gap_eV": 0.02, "onset_of_direct_absorption_at_10_per_μm_eV": 2.68, "direct_absorption_at_589_nm_per_μm": 2.2, "efficiency_of_an_ideal_solar_cell_0.5_μm_thick_by_direct_absorption_percent": 20.1}, "structure": {"cell": {"a": 5.501, "b": 9.693, "c": 14.1, "beta": 91.37}, "sites": [["V", "2a", -0.0168, 0, 0.2468], ["V", "2a", 0.2224, 0.7123, 0.6023], ["V", "2a", 0.1756, 0.7358, 0.1087], ["V", "2a", 0.3381, 0.2276, 0.7513], ["V", "2a", 0.2356, 0.402, 0.0403], ["V", "2a", 0.2462, 0.0196, 0.4633], ["V", "2a", 0.1997, 0.6778, 0.3888], ["V", "2a", 0.314, 0.7037, 0.8965], ["V", "2a", 0.4993, 0.9283, 0.7411], ["O", "2a", -0.0241, 0.7617, 0.3314], ["O", "2a", 0.0491, 0.1562, 0.8437], ["O", "2a", 0.0096, 0.7902, 0.6512], ["O", "2a", 0.0236, 0.6123, 0.4964], ["O", "2a", 0.0369, 0.6305, 0.831], ["O", "2a", 0.0277, 0.8134, 0.9964], ["O", "2a", 0.2334, 0.5563, 0.6611], ["O", "2a", 0.1891, 0.8822, 0.1703], ["O", "2a", 0.229, 0.0261, 0.3441], ["O", "2a", 0.2461, 0.5778, 0.0044], ["O", "2a", 0.2713, 0.3849, 0.7966], ["O", "2a", 0.2497, 0.843, 0.4918], ["O", "2a", 0.2453, 0.4039, 0.1583], ["O", "2a", 0.2945, 0.0405, 0.6971], ["O", "2a", 0.2398, 0.5357, 0.3262], ["O", "2a", 0.303, 0.8588, 0.8301], ["O", "2a", 0.5048, 0.6029, 0.5006], ["O", "2a", 0.5152, 0.8105, 0.9926], ["O", "2a", 0.496, 0.7979, 0.6635], ["O", "2a", 0.5303, 0.2659, 0.6606], ["O", "2a", 0.4594, 0.6566, 0.1664], ["O", "2a", 0.4771, 0.1211, 0.1503]], "relaxed_in": "r²SCAN+U (U = 1 eV on V)", "starting_structure": "a calculated one from the Materials Project"}, "ground_state": {"method": "r²SCAN+U", "program": "dft", "energy_above_hull_meV_per_atom": 80, "magnetic_order": "ferromagnetic", "kind_of_order_is_decided_in_this_method": false}, "notes_on_the_results": {"notes": ["Every transition is moved up by 1.19 eV, which makes the least direct gap 1.96 eV, as in HSE06. That is also its band gap, to within 0.02 eV.", "The transition across r²SCAN+U's least direct gap, at a point near k = (0.5, 0.37, −0.5), is weak: its Kane energy 2|p|²/m is 0.03 eV, as a mean over polarisations. Several states lie at each end, and the Kane energy is summed over those at one end. The first transition at that point whose mean Kane energy is 1 eV or more lies 2.38 eV higher.", "Some polarisation reaches 1 per μm at 1.96 eV, and at 2.30 eV all of them do, a spread of 0.34 eV. The first polarisation lies along b and the last at 5° from c, 90° apart. In between, the strongest absorption falls back to 0.10 per μm, at 2.22 eV.", "Up to 9 eV, the mean ε₂, smoothed by 0.1 eV, has peaks of 1.4 at 2.7 eV and 7.4 at 5.1 eV.", "Light of 589 nm lies above the direct gap, so the index there is the real part of a complex one, which we haven't tested and which can change fast with the wavelength. The mean index doesn't rise from 656 nm to 486, where it is 2.61 and 2.60, so it has no Abbe number.", "Sunlight (AM1.5G) offers 15.8 mA/cm² above the band gap of 1.95 eV, of which a film 500 nm thick on a mirror, with no reflection at its front, absorbs 13.3. With only the radiative loss of a perfect absorber with that gap, a film's efficiency would be 20.1%. That is as uncertain as the absorption near the edge.", "The shift exceeds the gap that it corrects, so the strength of the absorption near the edge is uncertain. Where that absorption is strong, the index is uncertain too, even at long wavelengths. In a magnet one shift for all transitions is crude, and those within an ion's own shell, which colour many such crystals, are missing.", "The remaining notes are on the crystal's structure and ground state.", "The crystal's relaxation moved far from the starting structure.", "Started from a learned potential's guess instead, DFT relaxes the crystal into another form, with space group P2_1/c and 15.01 Å³ per atom, which is 32 meV per atom lower, and which the energy above the hull doesn't count.", "The magnetic order is undecided, since the lowest states are too close to rank with confidence."]}, "run_times": {"this_property": ["HSE06 single point with band energies (62 atoms, 8 k-points, bands at 6 k-points, spin-polarised): 6.3 min on 32 vCPUs (Intel Xeon).", "r²SCAN+U single point with independent-particle optics (62 atoms, 48 k-points, 508 bands, k·p interpolation between the k-points, spin-polarised): 6.8 min on 16 vCPUs (AMD EPYC).", "r²SCAN+U single point with independent-particle optics (62 atoms, 48 k-points, 1 k-point for the optics, 167 empty bands, spin-polarised): 7.5 min on 16 vCPUs (AMD EPYC).", "Together these used 7.1 vCPU-hours."]}}